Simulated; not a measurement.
{"conductor": "IrAl (CsCl type)", "space_group": "Pm-3m (221)", "shape": "a free-standing wire along [100]", "atoms_in_the_bare_cut's_repeat": "Al12Ir12", "nominal_diameter_nm_at_r²SCAN's_lattice": 1.17, "series": ["The wires of IrAl (CsCl type) along [100]", "Conductors' bare wires of about 1.25 nm in diameter"], "about": "The ballistic conductance counts the channels that are open along the current, with the atoms at rest. It's the most that this perfect periodic structure could pass, with ideal contacts, and isn't a resistivity: a real line conducts far less once it's longer than a mean free path, and roughness can scatter its surface's states most.", "method": "Plane-wave PAW DFT in VASP, in r²SCAN, PBEsol, RPBE and PBEsol+SOC, at 450 eV, with the datasets Al and Ir, about 11 Å of vacuum and no dipole correction. The structure is r²SCAN's, and in PBEsol and RPBE it's scaled evenly to that method's own bulk volume, without being relaxed again. PBEsol+SOC adds spin–orbit coupling to PBEsol's converged potential, without further self-consistency. The self-consistent run, which gives the work function, has a Gaussian smearing of 0.06 eV, and k-points that span 60 Å or more. In its fixed potential we took the bands and their slopes at 57 k-points in r²SCAN, on a mesh that is 3 times as fine near the Fermi level. Our own script then continued each level linearly across its cell of that mesh, found the chemical potential at 300 K, and averaged the number of open channels over the electrons' energies. The bulk's values are calculated likewise, along the same direction. The nominal diameter and cross-section are those of a cylinder that holds the conductor's atoms at the bulk's mean volume for an atom. The excess energy is at 0 K, over as much of the bulk crystal as its atoms make. 1 fΩ m² is 10⁻¹⁵ Ω m², and one quantum is 77.5 µS.", "structure_found_by": "Of the round cuts of about this diameter through the crystal, we took the one that breaks the fewest bonds for its girth and keeps near the formula, by a count of bonds and not by DFT. It keeps r²SCAN's bulk lattice along its axis, in the shortest repeat. PBEsol relaxed all its atoms, both as cut and from a shaken start with no symmetry. The shaken one ended no lower, to within 8 meV, so r²SCAN then relaxed the other. Longer repeats and other packings weren't searched, so it needn't be the lowest form, and a real wire might reconstruct or break up. r²SCAN's relaxation has 0.1 eV of smearing, and k-points that span 40 Å or more. With those it also tried a start with parallel moments and one with mixed signs. No moment of 0.1 μB stayed that lowers the cell by 3 meV, so the final runs start with no spin. r²SCAN was also searched again with its final run's settings, from parallel and mixed moments, and the lowest settled state is taken if it's over 3 meV lower, in that method alone and with no further relaxation.", "tests": "Our sums gave free electrons' exact conductance within 1% in one, two and three dimensions, but they can miscount at a node or a small gap, usually upwards, unless the mesh there is very fine. Several metals' bulk conductances are within about 1% of those that a second code, our DFT code, gave by another method, and CoSi's and CuAl2's within 3%. A finer mesh moved most tested bulks' by at most about 1%. In six wires, of Cu, Ru, Mo, NiAl, CoSi and NbAs, a cutoff of 600 eV, 5 Å more vacuum or denser k-points in the self-consistent run moved r²SCAN's conductance by at most 1.3%, its excess energy by 0.2% and its work function by 0.09 eV (2%). Two other settings matter more. ", "lab_check": "The conductance hasn't been checked against measurements. The work functions missed our check, on 24 clean faces of ten elements, in films of 1.5 nm or more, against Derry, Kern and Worth's recommended values (as arXiv:1902.07811 quotes them). On average r²SCAN's were 0.28 eV (5.9%) off, PBEsol's 0.20 eV (4.2%) and RPBE's 0.41 eV (8.7%), mostly too low, where our mark was 5%. Their changes between faces were 38 to 43% off, against a mark of 35%, though about 89% had the right sign.", "results": {"r²SCAN": {"ballistic_conductance_along": {"[100]": {"in_quanta_of_2e2_over_h": 11.4, "per_area_of_the_cross_section_per_fOhm_m2": 0.82, "the_bulk's_per_fOhm_m2": 0.322, "over_the_bulk's": 2.54, "quanta_with_the_chemical_potential_shifted_by_eV": {"-0.2": 12.1, "-0.1": 11.4, "+0.1": 11.9, "+0.2": 12.0}, "conductivity_over_the_bulk's_if_all_states_had_one_lifetime": 2.7}}, "density_of_states_at_the_chemical_potential_per_eV_and_atom_of_the_conductor": 0.299, "the_bulk's_density_of_states": 0.181, "work_function_eV": 4.58, "excess_energy_eV_per_atom": 0.725, "excess_energy_per_nominal_surface_J_m2": 2.53}, "PBEsol": {"lengths_scaled_by": 0.9989, "ballistic_conductance_along": {"[100]": {"in_quanta_of_2e2_over_h": 11.8, "per_area_of_the_cross_section_per_fOhm_m2": 0.854, "the_bulk's_per_fOhm_m2": 0.343, "over_the_bulk's": 2.49, "quanta_with_the_chemical_potential_shifted_by_eV": {"-0.2": 12.7, "-0.1": 11.8, "+0.1": 12.0, "+0.2": 12.0}, "conductivity_over_the_bulk's_if_all_states_had_one_lifetime": 2.49}}, "density_of_states_at_the_chemical_potential_per_eV_and_atom_of_the_conductor": 0.343, "the_bulk's_density_of_states": 0.194, "work_function_eV": 4.66, "excess_energy_eV_per_atom": 0.745, "excess_energy_per_nominal_surface_J_m2": 2.61}, "RPBE": {"lengths_scaled_by": 1.0122, "ballistic_conductance_along": {"[100]": {"in_quanta_of_2e2_over_h": 11.7, "per_area_of_the_cross_section_per_fOhm_m2": 0.822, "the_bulk's_per_fOhm_m2": 0.345, "over_the_bulk's": 2.38, "quanta_with_the_chemical_potential_shifted_by_eV": {"-0.2": 12.6, "-0.1": 11.6, "+0.1": 12.0, "+0.2": 12.0}, "conductivity_over_the_bulk's_if_all_states_had_one_lifetime": 2.38}}, "density_of_states_at_the_chemical_potential_per_eV_and_atom_of_the_conductor": 0.356, "the_bulk's_density_of_states": 0.21, "work_function_eV": 4.47, "excess_energy_eV_per_atom": 0.616, "excess_energy_per_nominal_surface_J_m2": 2.1}, "PBEsol+SOC": {"lengths_scaled_by": 0.9989, "ballistic_conductance_along": {"[100]": {"in_quanta_of_2e2_over_h": 12.0, "per_area_of_the_cross_section_per_fOhm_m2": 0.868, "the_bulk's_per_fOhm_m2": 0.326, "over_the_bulk's": 2.66, "quanta_with_the_chemical_potential_shifted_by_eV": {"-0.2": 12.0, "-0.1": 12.1, "+0.1": 11.9, "+0.2": 11.6}, "conductivity_over_the_bulk's_if_all_states_had_one_lifetime": 2.41}}, "density_of_states_at_the_chemical_potential_per_eV_and_atom_of_the_conductor": 0.4, "the_bulk's_density_of_states": 0.198}}, "agreement_on_the_conductance_per_area": {"[100]": {"range_across_methods_as_percent_of_their_mean": 6, "it_is": "above the bulk's in every method"}}, "inside_the_wire": {"about": "In r²SCAN. The shares of the conductance along [100] weigh each state by its projections on the atoms' spheres, which favour d orbitals.", "a_bond_joins_atoms_of_the_ideal_cut_within_A": 3.11, "percent_of_the_bulk's_bonds_lost": 22, "mean_change_in_a_bond's_length_percent": -0.8, "widest_distance_across_between_nuclei_A": 11.4, "percent_of_atoms_that_lost_a_bond": 67, "percent_of_the_conductance_on_those": 74}, "structure_in_r²SCAN": {"repeat_A": [[2.994, 0.0, 0.0]], "currents'_directions": {"[100]": [1.0, 0.0, 0.0]}, "atoms_A": [["Al", 1.497, 5.998, 9.959], ["Ir", 0.0, 4.517, 8.482], ["Ir", 0.0, 4.517, 11.437], ["Ir", 0.0, 7.458, 11.433], ["Ir", 0.0, 7.458, 8.485], ["Al", 1.497, 3.016, 9.959], ["Al", 1.497, 5.992, 12.939], ["Al", 1.497, 5.992, 6.979], ["Al", 1.497, 9.035, 9.959], ["Al", 1.497, 2.88, 13.092], ["Al", 1.497, 2.88, 6.826], ["Al", 1.497, 9.089, 13.049], ["Al", 1.497, 9.089, 6.869], ["Ir", 0.0, 1.627, 11.498], ["Ir", 0.0, 1.627, 8.421], ["Ir", 0.0, 4.471, 14.338], ["Ir", 0.0, 4.471, 5.58], ["Ir", 0.0, 7.52, 14.328], ["Ir", 0.0, 7.52, 5.59], ["Ir", 0.0, 10.272, 11.51], ["Ir", 0.0, 10.272, 8.408], ["Al", 1.497, 0.304, 9.959], ["Al", 1.497, 5.997, 15.675], ["Al", 1.497, 5.997, 4.243]]}, "run_times": ["r²SCAN relaxation of a bulk crystal, in VASP, 2 runs (2 atoms): 14 to 30 s each on 16 vCPUs (AMD EPYC, Intel Xeon).", "r²SCAN bands of a bulk crystal, in VASP (2 atoms): 259 s on 16 vCPUs (AMD EPYC).", "PBEsol relaxation of a bulk crystal, in VASP, 2 runs (2 atoms): 6 to 9 s each on 16 vCPUs (AMD EPYC, Intel Xeon).", "PBEsol bands of a bulk crystal, in VASP (2 atoms): 107 s on 16 vCPUs (AMD EPYC).", "RPBE relaxation of a bulk crystal, in VASP, 2 runs (2 atoms): 5 to 11 s each on 16 vCPUs (Intel Xeon).", "RPBE bands of a bulk crystal, in VASP (2 atoms): 81 s on 16 vCPUs (AMD EPYC).", "PBEsol bands with spin–orbit coupling of a bulk crystal, in VASP (2 atoms): 202 s on 16 vCPUs (Intel Xeon).", "PBEsol relaxation of a wire, in VASP, 2 runs (24 atoms): 384 to 389 s each on 32 vCPUs (AMD EPYC).", "r²SCAN relaxation of a wire, in VASP (24 atoms): 401 s on 32 vCPUs (AMD EPYC).", "r²SCAN single point of a wire, in VASP, 4 runs (24 atoms): 537 to 1,306 s each on 32 vCPUs (AMD EPYC, Intel Xeon).", "r²SCAN bands of a wire, in VASP (24 atoms): 988 s on 32 vCPUs (Intel Xeon).", "r²SCAN single point of a bulk crystal, in VASP (2 atoms): 49 s on 16 vCPUs (Intel Xeon).", "PBEsol bands of a wire, in VASP (24 atoms): 593 s on 32 vCPUs (AMD EPYC).", "PBEsol single point of a bulk crystal, in VASP (2 atoms): 24 s on 16 vCPUs (Intel Xeon).", "RPBE bands of a wire, in VASP (24 atoms): 705 s on 32 vCPUs (AMD EPYC).", "RPBE single point of a bulk crystal, in VASP (2 atoms): 24 s on 16 vCPUs (Intel Xeon).", "PBEsol bands with spin–orbit coupling of a wire, in VASP (24 atoms): 2,650 s on 32 vCPUs (AMD EPYC)."]}